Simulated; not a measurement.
{"formula": "V5O9", "space_group": "P-1", "property": "relaxed structure and ground state", "method": {"name": "revPBE+D3", "program": "dft", "in_general": "The crystal is relaxed with density functional theory in a plane-wave PAW code, using revPBE+D3, with spin. That is revPBE, a GGA functional, with the D3(BJ) correction for dispersion forces. DFT starts from a learned potential's guess (PET-MAD or PET-OMat) where that lies near the starting structure, and from the starting structure too where the guess goes far. A few collinear magnetic orders are tried wherever a moment survives, and the relaxation keeps the starting symmetry unless such an order lowers it. All this is at 0 K, for perfectly ordered crystals, without zero-point energy, spin–orbit coupling or a Hubbard U.", "caveats": ["The ground state's runs didn't search the filling of the open d or f shell, so a state of lower energy, perhaps with a gap, may have been missed."]}, "structure": {"cell": {"a": 5.456, "b": 6.998, "c": 8.354, "alpha": 69.15, "beta": 75.21, "gamma": 70.96}, "sites": [["V", "1a", 0, 0, 0], ["V", "1c", 0, 0.5, 0], ["V", "2i", 0.282, 0.1718, 0.5799], ["V", "2i", 0.2797, 0.6747, 0.576], ["V", "2i", 0.341, 0.6658, 0.2046], ["V", "2i", 0.3458, 0.1614, 0.2053], ["O", "2i", 0.0277, 0.6885, 0.7598], ["O", "2i", 0.0634, 0.7023, 0.4195], ["O", "2i", 0.0847, 0.6931, 0.0803], ["O", "2i", 0.2618, 0.9657, 0.1372], ["O", "2i", 0.2831, 0.9883, 0.8], ["O", "2i", 0.3066, 0.9709, 0.4595], ["O", "2i", 0.3759, 0.3513, 0.9779], ["O", "2i", 0.4083, 0.3511, 0.3223], ["O", "2i", 0.412, 0.3662, 0.6357]], "relaxed_in": "revPBE+D3", "starting_structure": "a measured one from the Crystallography Open Database", "before_relaxation": {"space_group": "P-1", "cell": {"a": 5.472, "b": 7.002, "c": 8.352, "alpha": 69.5, "beta": 75.09, "gamma": 71.01}, "sites": [["V", "1a", 0, 0, 0], ["V", "1c", 0, 0.5, 0], ["V", "2i", 0.2776, 0.1763, 0.5753], ["V", "2i", 0.2829, 0.6731, 0.5795], ["V", "2i", 0.3466, 0.6634, 0.203], ["V", "2i", 0.35, 0.1549, 0.208], ["O", "2i", 0.0272, 0.6879, 0.7593], ["O", "2i", 0.063, 0.7005, 0.4184], ["O", "2i", 0.085, 0.6939, 0.0793], ["O", "2i", 0.2566, 0.9657, 0.1373], ["O", "2i", 0.2822, 0.9892, 0.8004], ["O", "2i", 0.3109, 0.9667, 0.4596], ["O", "2i", 0.3743, 0.3509, 0.977], ["O", "2i", 0.4056, 0.3499, 0.3226], ["O", "2i", 0.4173, 0.3655, 0.6333]]}}, "values": {"volume_Å3_per_atom": 9.94, "density_g_per_cm3": 4.76, "formation_energy_eV_per_atom": -2.199, "band_gap_eV": 0.0, "magnetic_order": "ferromagnetic", "net_spin_moment_μB_per_formula_unit": 7.0, "largest_atomic_spin_moment_μB": 1.22}, "measured": ["Measured at an unlisted temperature: a = 5.472 Å, b = 7.002 Å, c = 8.352 Å, α = 69.50°, β = 75.09° and γ = 71.01° (Journal of Solid State Chemistry, 1991; COD 1008536). The relaxed volume is 0.5% smaller. In the measured cell, the relaxed fractional coordinates put every atom within 0.05 Å of its measured place."], "notes_on_the_results": {"notes": ["Relaxed V₅O₉: space group P-1, 28 atoms in the primitive cell, 9.94 Å³ per atom, 4.76 g/cm³", "Neighbours: V1, V2, V3, V4, V5 and V6 have 6 O at 1.79 to 2.14 Å [VO₆ octahedron, uneven bonds, angles 77 to 105°]. O1, O2, O3, O4, O5 and O7 have 3 V at 1.79 to 2.07 Å. O6 and O8 have 4 V at 1.96 to 2.14 Å. O9 has 4 V at 1.95 to 2.14 Å. The shortest V–V distance is 2.77 Å.", "Formation energy: −2.199 eV per atom, from bcc V (space group Im-3m) and O₂ molecules.", "Magnetism: ferromagnetic, with a net moment of 7.00 μB per formula unit (μ₀M = 0.586 T). The moments within atomic spheres, whose radii are about 0.4 of each atom's shortest bond and so grow with it, are V1 1.19, V2 1.22, V3 0.96, V4 1.04, V5 1.08, V6 1.16, O1 −0.08, O2 −0.07, O3 −0.06, O4 −0.08, O5 −0.06, O7 −0.07 μB.", "This is the lowest state found from 47 collinear starts. On the structure relaxed from parallel spins, rougher runs with fewer k-points give the states these energies in meV per V, by the share of pairs that are opposed: parallel, 0; parallel with other moments on V, +28; all of V3–V4 at 2.77 Å, none of V3–V6 at 2.93 Å, none of V4–V5 at 2.99 Å, none of V2–V4 at 3.43 Å, none of V4–V6 at 3.47 Å and none of V2–V5 at 3.57 Å, +28. With each relaxed and with the full k-points, the best other state lies 24 meV per V higher. The list leaves out further states, from +42 up.", "Band gap (revPBE+D3): none, so it is a metal. The density of states at the Fermi level, averaged over about 0.1 eV, is 0.48 per eV per atom. Its spin polarisation is 100%, in favour of the majority spin. It is a half-metal: the minority spin has a gap of 2.81 eV, with the Fermi level 2.53 eV above the gap's lower edge."]}, "run_times": {"this_calculation": ["The learned potential PET-OMat, first guess at the structure, which DFT may not use (28 atoms): 11 s on 4 vCPUs (AMD EPYC).", "revPBE+D3 single point, 39 runs: from 7 s (28 atoms, 36 k-points, spin-polarised) to 1.8 min (56 atoms, 189 k-points, spin-polarised) on 16 vCPUs, summing to 19 min.", "revPBE+D3 relaxation, 3 runs (spin-polarised): from 41 s (28 atoms, 140 k-points, 8 steps) to 2.0 min (56 atoms, 80 k-points, 7 steps) on 16 vCPUs (AMD EPYC), summing to 4.1 min.", "revPBE+D3 single point, 16 runs (spin-polarised, light settings): from 45 s (28 atoms, 80 k-points) to 10 min (56 atoms, 40 k-points) on 16 vCPUs, summing to 76 min.", "revPBE+D3 single point (56 atoms, 48 k-points, spin-polarised, light settings): 65 s on 32 vCPUs (AMD EPYC).", "revPBE+D3 relaxation (56 atoms, 80 k-points, spin-polarised, 22 steps): 22 min on 16 vCPUs (AMD EPYC).", "revPBE+D3 single point with band energies, 3 runs (28 atoms, 378 k-points, spin-polarised): from 43 s (bands at 30 k-points) to 2.1 min (bands at 202 k-points) on 16 vCPUs, summing to 4.2 min.", "s-dftd3, D3 dispersion energies at several volumes (28 atoms): 1 s on 4 vCPUs (AMD EPYC).", "Together these used 34 vCPU-hours."]}}